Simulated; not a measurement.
{"formula": "Cs2KVOF5", "space_group": "I4mm", "property": "relaxed structure and formation energy", "method": {"name": "r²SCAN+U (U = 1 eV on V)", "program": "dft", "known_error": "On oxides and halides with a U in our tests, it missed measured formation enthalpies by 0.03 eV per atom and volumes by 1% on average. Its competing phases and elements may have used any of our builds. Put on one zero, their energies agreed within 0.13 meV per atom in nine of ten, but about one magnetic run in fifty ended in another state."}, "notes": ["A learned potential took the relaxation's first steps, and DFT finished it. No distortion of lower symmetry was looked for, except any that an order of spins or orbitals brings, so the crystal may be unstable against one.", "The hull is built from a list of measured and predicted phases of these elements, in the same method. Most of those were relaxed by a learned potential and then loosely by DFT, which in a few left the potential's cell as it was.", "The energies of the metals with a U, and of O₂, F₂ and Cl₂, each have a shift that is fitted to measured formation enthalpies.", "In our tests on fluorides of Cr and Co, the method favoured the metal's higher valence by about 0.2 eV per metal atom, which bears on the energy above the hull.", "A label such as F1 counts that element's sites, in the structure's order.", "The formation energy is relative to bcc Cs, bcc K, V's fitted energy, O₂'s fitted energy and F₂'s fitted energy.", "Our list of phases has no other structure of this formula, so none was compared.", "In our tests on five chlorides and bromides, the gap in r²SCAN with a U was up to 1.5 eV too narrow. We have tested no fluoride, whose gap may be several eV too narrow.", "r²SCAN+U can choose the wrong magnetic order, or give one to a crystal that really has none.", "A U can give moments to a compound with one d electron that really has none, as it does the metal SrVO₃, and VO₂, whose ions really pair."], "caution": "Some of these results are doubtful; see the notes after them.", "structure": {"cell": {"a": 6.393, "c": 8.948}, "sites": [["Cs", "4b", 0, 0.5, 0], ["K", "2a", 0, 0, 0.2488], ["V", "2a", 0, 0, 0.7353], ["O", "2a", 0, 0, 0.5516], ["F", "2a", 0, 0, 0.9619], ["F", "8c", 0.2143, 0.2143, 0.758]], "relaxed_in": "r²SCAN+U (U = 1 eV on V)", "before_relaxation": {"source": "a calculated one from the Open Quantum Materials Database", "space_group": "I4mm", "cell": {"a": 6.266, "c": 8.739}, "sites": [["Cs", "4b", 0, 0.5, 0], ["K", "2a", 0, 0, 0.2505], ["V", "2a", 0, 0, 0.7371], ["O", "2a", 0, 0, 0.5451], ["F", "2a", 0, 0, 0.9655], ["F", "8c", 0.2195, 0.2195, 0.758]]}}, "values": {"formation_energy_eV_per_atom": -3.062, "energy_above_hull_meV_per_atom": 0, "band_gap_eV": 2.33, "gap_is_direct": true, "least_direct_gap_eV": 2.33, "density_g_per_cm3": 4.24, "volume_Å3_per_atom": 18.29, "magnetic_order": "ferromagnetic", "kind_of_order_is_decided_in_this_method": false, "net_moment_μB_per_formula_unit": 1.0, "dimensions_of_bonding": 3, "is_polar": true, "nearest_neighbours_Å": {"V–O": 1.64, "V–F": 1.95, "K–F": 2.57, "Cs–F": 3.15}, "neighbours": {"Cs": "10 F (4 at 3.15, 2 at 3.21 and 4 at 3.25 Å) and 2 O at 3.23 Å [distorted CsF₁₀O₂ cuboctahedron]", "K": "5 F (1 at 2.57 and 4 at 2.58 Å) and 1 O at 2.71 Å [KF₅O octahedron]", "V": "1 O at 1.64 Å and 5 F (4 at 1.95 and 1 at 2.03 Å) [VOF₅ octahedron, uneven bonds, angles 84 to 96°]", "O": "1 V at 1.64 Å, 1 K at 2.71 Å and 4 Cs at 3.23 Å", "F1": "1 V at 2.03 Å, 1 K at 2.57 Å and 4 Cs at 3.21 Å", "F2": "1 V at 1.95 Å, 1 K at 2.58 Å and 4 Cs (2 at 3.15 and 2 at 3.25 Å)"}, "shortest_distances_of_other_pairs_Å": {"Cs–V": 3.83, "Cs–K": 3.9}, "lowest_mixture_of_other_formulas": [{"formula": "Cs2KVF6", "space_group": "Fm-3m", "share_of_atoms": 0.5, "formation_energy_eV_per_atom": -3.199, "structure_is_from": "the Materials Project"}, {"formula": "Cs2VO2F3", "space_group": "Pna2_1", "share_of_atoms": 0.4, "formation_energy_eV_per_atom": -2.833, "structure_is_by_analogy": true}, {"formula": "KF", "space_group": "Fm-3m", "share_of_atoms": 0.1, "formation_energy_eV_per_atom": -2.939, "structure_is_from": "the Materials Project"}], "energy_above_that_mixture_meV_per_atom": -35}, "notes_on_the_results": {"notes": ["Another state ties with parallel spins, which are shown by convention.", "The lowest orders that were compared lie within 1 meV per magnetic atom of each other, so in this method the crystal would order only below about 10 K, if at all, unless other pairs of spins couple more strongly.", "The magnetic order is undecided, since the lowest states are too close to rank with confidence.", "The gap depends on the order: in r²SCAN+U and on the same k-points, another state, with opposed spins and no net moment, has a gap that is 0.08 eV wider.", "Occupations of the d shells' natural orbitals, out of 1 for each spin, with U = 1 eV on V: V, majority 0.99, 0.35, 0.27 × 2, 0.21 and minority 0.31, 0.21 × 2, 0.20, 0.09.", "The electrons with a U may settle in several states, and this is the lowest that a search found in this cell.", "The band gap is direct, at the zone-boundary point k = (0.5, 0.5, 0). Both edges of the gap belong to the majority spin. The valence bands are as high at the zone-boundary point k = (0.5, 0.5, 0.5), to within 0.01 eV. Here k is in the reciprocal axes of the conventional cell."]}, "run_times": {"relaxation_and_ground_state": ["The learned potential PET-OMat, first guess at the structure, which DFT may not use (10 atoms): 10 s on 4 vCPUs (AMD EPYC).", "r²SCAN+U single point, 11 runs: from 6 s (10 atoms, 3×3×3 k-mesh, light settings) to 56 s (10 atoms, 192 k-points, spin-polarised) on 4 vCPUs (Intel Xeon), summing to 4.5 min.", "r²SCAN+U single point (20 atoms, 96 k-points, spin-polarised): 22 s on 16 vCPUs (Intel Xeon).", "r²SCAN+U search for the lowest filling of the orbitals, 2 runs (10 atoms, 16 k-points, spin-polarised, light settings): 10 to 11 s each on 4 vCPUs (Intel Xeon).", "r²SCAN+U relaxation (10 atoms, 75 k-points, spin-polarised, 7 steps): 31 s on 4 vCPUs (Intel Xeon).", "r²SCAN+U single point with band energies (10 atoms, 192 k-points, bands at 60 k-points, spin-polarised): 18 s on 16 vCPUs (Intel Xeon).", "r²SCAN+U single point with band energies, 2 runs (10 atoms, 192 k-points, spin-polarised): 34 s (bands at 13 k-points) and 38 s (bands at 29 k-points) on 4 vCPUs (Intel Xeon).", "Together these used 38 vCPU-minutes."]}}